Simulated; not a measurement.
{"formula": "Y3RhO6", "space_group": "R-3", "property": "Bader charges", "method": {"name": "r²SCAN, with Bader's analysis of the density", "program": "our DFT code", "known_error": "In our tests on over 100 crystals, our DFT code's and VASP's mean charges of an element differed by 0.01 e in the median, and by about 0.3 e at most, in perchlorates, where our DFT code's match a calculation with all the electrons."}, "notes": ["A Bader charge is not an oxidation state: in a salt it's usually smaller, and in an alloy it also counts how the atoms share the space.", "Our own script averages the atoms' charges, and gives any maximum of the density on a bond between two like atoms of a non-metal or metalloid to those atoms.", "The remaining notes are on the crystal's structure and ground state.", "In our tests on compounds of Rh, Ir, Pd, Pt or Au with oxygen or a halogen, the gap in r²SCAN was typically 30 to 50% narrower than HSE06's, which may itself be too wide."], "structure": {"cell": {"a": 9.46, "c": 10.572}, "sites": [["Y", "18f", 0.0439, 0.2668, 0.1982], ["Rh", "3a", 0, 0, 0], ["Rh", "3b", 0, 0, 0.5], ["O", "18f", 0.0291, 0.1885, 0.885], ["O", "18f", 0.0296, 0.207, 0.4025]], "relaxed_in": "r²SCAN", "starting_structure": "a calculated one from the Alexandria database"}, "values": {"mean_charges_e": {"Y": 2.22, "Rh": 1.32, "O": -1.33}, "mean_basin_volumes_Å3": {"Y": 12.7, "Rh": 12.5, "O": 14.3}}, "ground_state": {"method": "r²SCAN", "program": "our DFT code", "energy_above_hull_meV_per_atom": 32, "magnetic_order": "none"}, "run_times": {"this_property": ["Our DFT code, r²SCAN single point with Bader charges (20 atoms, 160 k-points): 9 s on 16 vCPUs (AMD EPYC)."]}}